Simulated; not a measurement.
{"formula": "Sc4Ga3Si", "space_group": "Pmm2", "property": "plasma frequency and Fermi velocity", "method": {"name": "r²SCAN", "program": "The DFT code and BoltzTraP2 26.3.1", "known_error": "In our tests on 28 metals, its plasma frequencies missed the measured ones by 13% in the median and were mostly too high, most of all in the magnets Fe and FeSn, at 1.7 and 2.6 times the measured."}, "notes": ["BoltzTraP2 interpolated the bands from 1500 irreducible k-points. The sums over the Fermi surface are at 300 K, without spin–orbit coupling. The plasma frequency is Drude's, unscreened. All electrons are taken to have one mean free path λ, which isn't calculated. Correlations that make electrons heavier are left out.", "These are the figures of the magnetic order that is given, and can change much with that order."], "caution": "The crystal's structure or ground state is in some doubt; see the notes after the results.", "structure": {"cell": {"a": 3.806, "b": 4.046, "c": 10.106}, "sites": [["Sc", "1a", 0, 0, 0], ["Sc", "1b", 0, 0.5, 0.5001], ["Sc", "1c", 0.5, 0, 0.2733], ["Sc", "1d", 0.5, 0.5, 0.7797], ["Ga", "1a", 0, 0, 0.72], ["Ga", "1b", 0, 0.5, 0.2177], ["Ga", "1c", 0.5, 0, 0.5565], ["Si", "1d", 0.5, 0.5, 0.0587]], "relaxed_in": "r²SCAN", "starting_structure": "a calculated one from the Alexandria database"}, "values": {"plasma_frequency_eV": 3.1, "rms_fermi_velocity_1e5_m_per_s": 3.17, "resistivity_times_mean_free_path_1e-16_ohm_m2": 17.4, "lowest_plasma_frequency_eV": 2.45, "highest_plasma_frequency_eV": 4.05, "resistivity_times_mean_free_path_along_best_axis_1e-16_ohm_m2": 10.2, "resistivity_times_mean_free_path_along_worst_axis_1e-16_ohm_m2": 26.8, "spin_polarisation_of_current_percent": 15}, "ground_state": {"method": "r²SCAN", "program": "dft", "energy_above_hull_meV_per_atom": 4, "magnetic_order": "ferromagnetic", "kind_of_order_is_decided_in_this_method": false}, "notes_on_the_results": {"notes": ["The plasma frequency is 4.05 eV along a, 2.54 along b and 2.45 along c, with a root mean square of 3.10.", "The resistivity times λ is 10.2 × 10⁻¹⁶ Ω m² along a, 26.7 along c and 26.8 along b, with a harmonic mean of 17.4.", "The mean plasma frequency is 2.36 eV for the majority spin and 2.02 eV for the minority spin, which add in squares. In these sums the two spins have 0.36 and 0.36 states per eV and atom, with root-mean-square velocities of 3.41 and 2.90 × 10⁵ m/s. With one relaxation time, the current's spin polarisation is 15%, in favour of the majority spin.", "The remaining notes are on the crystal's structure and ground state.", "The magnetic order is undecided, since the lowest states are too close to rank with confidence. DFT often gives a metal weak moments that the real one lacks, so this one's may not be real."]}, "run_times": {"this_property": ["r²SCAN single point with band energies, 8 runs (8 atoms, 560 k-points, spin-polarised): from 37 s (bands at 234 k-points) to 60 s (bands at 320 k-points) on 16 vCPUs (AMD EPYC), summing to 6.5 min.", "BoltzTraP2, band interpolation and Boltzmann transport, 4 runs (8 atoms): from 6 s (16 bands, 592 irreducible k-points) to 15 s (16 bands, 1,500 irreducible k-points) on 4 vCPUs (AMD EPYC), summing to 35 s.", "Together these used 1.8 vCPU-hours."]}}